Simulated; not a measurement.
{"formula": "BaCu2S2", "space_group": "Pnma", "property": "relaxed structure and formation energy", "method": {"name": "r²SCAN", "program": "dft", "known_error": "On compounds other than oxides and halides in our tests, it missed measured formation enthalpies by 0.06 eV per atom and volumes by 1.6% on average. Its competing phases and elements may have used any of our builds. Put on one zero, their energies agreed within 0.13 meV per atom in nine of ten, but about one magnetic run in fifty ended in another state."}, "notes": ["A learned potential took the relaxation's first steps, and DFT finished it. No distortion of lower symmetry was looked for, except any that an order of spins or orbitals brings, so the crystal may be unstable against one.", "The hull is built from a list of measured and predicted phases of these elements, in the same method. Most of those were relaxed by a learned potential and then loosely by DFT, which in a few left the potential's cell as it was.", "In our tests the cohesive energies of 22 transition metals missed by 0.4 eV per atom on average, and a compound carries its elements' errors in proportion.", "A label such as Cu1 counts that element's sites, in the structure's order.", "The formation energy is relative to bcc Ba, fcc Cu and orthorhombic S₈.", "A real form can lie above another if it is made at high pressure or temperature. DFT can also misrank two forms, as r²SCAN puts rutile above anatase, and hcp Co above bcc.", "r²SCAN puts Cu's and Ag's filled d levels too high, so such a compound's gap is typically 0.6 to 1.1 eV too narrow, and can close."], "structure": {"cell": {"a": 9.238, "b": 4.026, "c": 10.356}, "sites": [["Ba", "4c", 0.2394, 0.25, 0.1759], ["Cu", "4c", 0.0567, 0.25, 0.8858], ["Cu", "4c", 0.0828, 0.25, 0.4561], ["S", "4c", 0.3433, 0.25, 0.4586], ["S", "4c", 0.4814, 0.25, 0.8332]], "relaxed_in": "r²SCAN", "before_relaxation": {"source": "a measured one from the Crystallography Open Database", "space_group": "Pnma", "cell": {"a": 9.273, "b": 4.053, "c": 10.38}, "sites": [["Ba", "4c", 0.2402, 0.25, 0.177], ["Cu", "4c", 0.0563, 0.25, 0.889], ["Cu", "4c", 0.0831, 0.25, 0.4554], ["S", "4c", 0.341, 0.25, 0.4607], ["S", "4c", 0.4823, 0.25, 0.8313]]}}, "values": {"formation_energy_eV_per_atom": -1.121, "energy_above_hull_meV_per_atom": 9, "cohesive_energy_eV_per_atom": 4.27, "band_gap_eV": 1.33, "gap_is_direct": false, "least_direct_gap_eV": 1.34, "density_g_per_cm3": 5.67, "volume_Å3_per_atom": 19.26, "magnetic_order": "none", "dimensions_of_bonding": 3, "is_polar": false, "nearest_neighbours_Å": {"Cu–S": 2.34, "Ba–S": 3.08}, "neighbours": {"Ba": "7 S at 3.08 to 3.30 Å and 1 Cu at 3.24 Å [1 more S at 3.92 Å]", "Cu1": "4 S (2 at 2.34, 1 at 2.37 and 1 at 2.55 Å) [CuS₄, with angles of 96, 112, 115 and 119°]", "Cu2": "4 S (1 at 2.37, 1 at 2.41 and 2 at 2.45 Å) and 2 Cu at 2.69 Å [CuS₄ tetrahedron, angles 104 to 113°]", "S1": "4 Cu (2 at 2.34, 1 at 2.41 and 1 at 2.55 Å) and 3 Ba (1 at 3.08 and 2 at 3.11 Å)", "S2": "4 Cu (2 at 2.37 and 2 at 2.45 Å) and 4 Ba (2 at 3.27 and 2 at 3.30 Å)"}, "lowest_mixture_of_other_formulas": [{"formula": "BaCu3S3", "space_group": "Pm-3n", "share_of_atoms": 0.7, "formation_energy_eV_per_atom": -0.911, "structure_is_from": "Alexandria"}, {"formula": "BaS", "space_group": "Fm-3m", "share_of_atoms": 0.2, "formation_energy_eV_per_atom": -2.428, "structure_is_from": "the Materials Project"}, {"formula": "Cu", "share_of_atoms": 0.1}], "energy_above_that_mixture_meV_per_atom": 3}, "measured": ["Measured at an unlisted temperature: a = 9.273 Å, b = 4.053 Å and c = 10.380 Å (Huster and Bronger, Zeitschrift für anorganische und allgemeine Chemie 625, 2033, 1999; COD 1521193). The relaxed volume is 1.3% smaller. In the measured cell, the relaxed fractional coordinates put every atom within 0.04 Å of its measured place.", "Measured: band gap 2.3 eV (α).", "Measured: volume 19.67 Å³/atom (diffraction)."], "notes_on_the_results": {"notes": ["Through its 7 S, Ba shares faces with 2 Ba and 1 Cu, edges with 2 Ba and 8 Cu, and corners with 8 Ba and 9 Cu. Through its 4 S, Cu1 shares edges with 5 Ba and 2 Cu, and corners with 3 Ba and 8 Cu (Cu–S–Cu 113 to 141°). Through its 4 S, Cu2 shares a face with 1 Ba, edges with 3 Ba and 2 Cu, and corners with 6 Ba and 8 Cu (Cu–S–Cu 110 to 141°).", "The crystal lies 9 meV per atom above another structure of this formula, one from our own calculations in space group P2_1/c. That structure has a formation energy of −1.130 eV per atom and 21.3 Å³ per atom, and is listed with 20 atoms in its primitive cell. On its own mesh of k-points, that structure's gap is 1.4 eV in r²SCAN.", "No moments survive from a start with parallel spins.", "The band gap is indirect, from Γ to a point near k = (0.11, 0, 0). At their nearest, the two edges' k-points lie 0.08 Å⁻¹ apart. The least direct gap lies at a point near k = (0.11, 0, 0). Here k is in the reciprocal axes of the conventional cell."]}, "run_times": {"relaxation_and_ground_state": ["r²SCAN single point, 2 runs (20 atoms): 23 s (96 k-points) and 24 s (36 k-points, spin-polarised) on 4 vCPUs (AMD EPYC).", "r²SCAN relaxation (20 atoms, 36 k-points, 6 steps): 13 s on 16 vCPUs (AMD EPYC).", "r²SCAN single point with band energies (20 atoms, 24 k-points, bands at 53 k-points): 12 s on 16 vCPUs (AMD EPYC).", "r²SCAN single point with band energies, 2 runs (20 atoms, 24 k-points): 15 s (bands at 16 k-points) and 17 s (bands at 15 k-points) on 4 vCPUs (AMD EPYC).", "Together these used 12 vCPU-minutes."]}}